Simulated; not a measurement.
{"formula": "FrYMnSe3", "space_group": "Cmcm", "property": "refractive index and optical absorption", "method": {"name": "r²SCAN+rVV10 by independent particles, moved to HSE06's gap, without excitons, local fields, phonons or spin–orbit coupling", "program": "dft", "known_error": "We have no test on magnets, and in our tests on 54 other crystals with direct gaps over 1.2 eV, it missed the refractive index measured below the gap by 3% on average."}, "notes": ["In a magnet one shift for all transitions is crude, and those within an ion's own shell, which colour many such crystals, are missing.", "The onsets share the error of HSE06's gap. In our tests on eight chalcogenides of divalent manganese, HSE06 missed the measured gap by 0.3 eV on average, and was about 1 eV too narrow in the one oxide.", "The remaining notes are on the crystal's structure and ground state.", "Nearly all the compounds of Fr from which the hull is built are copies of like elements' compounds, so a missing competing phase is likelier than usual.", "Without a U, the gap in r²SCAN+rVV10 of a compound with moments on an open d shell can be several times too narrow.", "r²SCAN+rVV10 can choose the wrong magnetic order, or give one to a crystal that really has none."], "structure": {"cell": {"a": 4.178, "b": 16.089, "c": 11.035}, "sites": [["Fr", "4c", 0, 0.2606, 0.25], ["Y", "4a", 0, 0, 0], ["Mn", "4c", 0, 0.5407, 0.25], ["Se", "4c", 0, 0.9492, 0.25], ["Se", "8f", 0, 0.3828, 0.5545]], "relaxed_in": "r²SCAN+rVV10", "starting_structure": "a guess, made by putting other elements into another crystal's structure, with its cell estimated from like compounds, by learned potentials and a fit to DFT's volumes"}, "values": {"refractive_index_at_long_wavelengths": 2.27, "electronic_permittivity": 5.13, "refractive_index_at_589_nm": 2.4, "refractive_index_at_589_nm_by_polarisation": {"along a": 2.45, "along b": 2.27, "along c": 2.49}, "birefringence_at_long_wavelengths": 0.158, "birefringence_at_589_nm": 0.228, "abbe_number": 11, "onset_of_direct_absorption_at_1_per_μm_eV": 3.16, "onset_above_band_gap_eV": 0.16, "onset_of_direct_absorption_at_10_per_μm_eV": 3.26, "direct_absorption_at_589_nm_per_μm": 0, "efficiency_of_an_ideal_solar_cell_0.5_μm_thick_by_direct_absorption_percent": 3.1}, "ground_state": {"method": "r²SCAN+rVV10", "program": "dft", "energy_above_hull_meV_per_atom": 0, "magnetic_order": "antiferromagnetic"}, "notes_on_the_results": {"notes": ["Every transition is moved up by 0.87 eV, which makes the least direct gap 3.01 eV, as in HSE06. That is also its band gap, to within 0.02 eV.", "The transition across r²SCAN+rVV10's least direct gap is forbidden or nearly so: its Kane energy 2|p|²/m is under 0.01 eV. The first transition at that point whose mean Kane energy is 1 eV or more lies 1.57 eV higher.", "Some polarisation reaches 1 per μm at 3.15 eV, and at 3.30 eV all of them do, a spread of 0.15 eV. By axis, it is first reached at 3.16 eV along a, 3.30 eV along b and 3.15 eV along c.", "Up to 10 eV, the mean ε₂, smoothed by 0.1 eV, has peaks of 4.8 at 3.7 eV, 5.6 at 5.2 eV and 6.1 at 6.8 eV.", "Sunlight (AM1.5G) offers 1.9 mA/cm² above the band gap of 3.00 eV, of which a film 500 nm thick on a mirror, with no reflection at its front, absorbs 1.3. With only the radiative loss of a perfect absorber with that gap, a film's efficiency would be 3.1%."]}, "run_times": {"this_property": ["HSE06 single point with band energies (24 atoms, 6 k-points, bands at 3 k-points, spin-polarised): 1.9 min on 32 vCPUs (Intel Xeon).", "r²SCAN+rVV10 single point with independent-particle optics, 2 runs (24 atoms, 60 k-points, spin-polarised): 1.9 min (1 k-point for the optics, 86 empty bands) and 99 min (169 empty bands, k·p interpolation between the k-points) on 16 vCPUs.", "Together these used 28 vCPU-hours."]}}